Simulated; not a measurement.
{"formula": "Ca2Ag4In5", "space_group": "Immm", "property": "relaxed structure and formation energy", "method": {"name": "r²SCAN", "program": "dft", "known_error": "On alloys and other crystals with few anions or none in our tests, it missed measured formation enthalpies by 0.05 eV per atom and volumes by 1.5% on average. Its competing phases and elements may have used any of our builds. Put on one zero, their energies agreed within 0.13 meV per atom in nine of ten, but about one magnetic run in fifty ended in another state."}, "notes": ["A learned potential took the relaxation's first steps, and DFT finished it. No distortion of lower symmetry was looked for, except any that an order of spins or orbitals brings, so the crystal may be unstable against one.", "The hull is built from a list of measured and predicted phases of these elements, in the same method. Most of those were relaxed by a learned potential and then loosely by DFT, which in a few left the potential's cell as it was.", "In our tests the cohesive energies of 22 transition metals missed by 0.4 eV per atom on average, and a compound carries its elements' errors in proportion.", "The states at the Fermi level are averaged over about 0.1 eV.", "A label such as In1 counts that element's sites, in the structure's order.", "The formation energy is relative to fcc Ca, fcc Ag and tetragonal In.", "Our list of phases has no other structure of this formula, so none was compared."], "structure": {"cell": {"a": 5.88, "b": 9.078, "c": 9.512}, "sites": [["Ca", "4i", 0, 0, 0.2129], ["Ag", "8l", 0, 0.3339, 0.2561], ["In", "2b", 0, 0.5, 0.5], ["In", "8n", 0.2505, 0.3187, 0]], "relaxed_in": "r²SCAN", "before_relaxation": {"source": "a calculated one from the Alexandria database", "space_group": "Immm", "cell": {"a": 5.969, "b": 9.065, "c": 9.635}, "sites": [["Ca", "4i", 0, 0, 0.2118], ["Ag", "8l", 0, 0.3337, 0.256], ["In", "2b", 0, 0.5, 0.5], ["In", "8n", 0.2505, 0.3217, 0]]}}, "values": {"formation_energy_eV_per_atom": -0.277, "energy_above_hull_meV_per_atom": 67, "cohesive_energy_eV_per_atom": 2.79, "band_gap_eV": 0.0, "states_at_fermi_level_per_eV_per_atom": 0.34, "unenhanced_sommerfeld_coefficient_mJ_per_K2_per_mol_of_atoms": 0.79, "density_g_per_cm3": 7.1, "volume_Å3_per_atom": 23.08, "magnetic_order": "none", "dimensions_of_bonding": 3, "is_polar": false, "nearest_neighbours_Å": {"Ag–In": 2.77, "Ca–Ag": 3.06}, "neighbours": {"Ca": "6 Ag (2 at 3.06 and 4 at 3.32 Å) and 10 In (4 at 3.51, 2 at 3.57 and 4 at 3.83 Å)", "Ag": "5 In (1 at 2.77, 2 at 2.85 and 2 at 3.07 Å), 3 Ag (1 at 3.02 and 2 at 3.31 Å) and 3 Ca (1 at 3.06 and 2 at 3.32 Å)", "In1": "4 Ag at 2.77 Å, 4 In at 3.24 Å and 4 Ca at 3.57 Å [icosahedron]", "In2": "4 Ag (2 at 2.85 and 2 at 3.07 Å), 4 In at 2.93 to 3.29 Å and 4 Ca (2 at 3.51 and 2 at 3.83 Å)"}, "lowest_mixture_of_other_formulas": [{"formula": "CaIn2", "space_group": "P6_3/mmc", "share_of_atoms": 0.545, "formation_energy_eV_per_atom": -0.594, "structure_is_from": "the Materials Project"}, {"formula": "Ag5In", "space_group": "C2/m", "share_of_atoms": 0.273, "formation_energy_eV_per_atom": -0.04, "structure_is_from": "Alexandria"}, {"formula": "Ag3In", "space_group": "Pmmn", "share_of_atoms": 0.182, "formation_energy_eV_per_atom": -0.054, "structure_is_by_analogy": true}], "energy_above_that_mixture_meV_per_atom": 67}, "notes_on_the_results": {"notes": ["No lower state came from starting with parallel spins."]}, "run_times": {"relaxation_and_ground_state": ["The learned potential PET-MAD, first guess at the structure, which DFT may not use (11 atoms): 12 s on 4 vCPUs (Intel Xeon).", "r²SCAN single point, 5 runs (11 atoms): from 12 s (144 k-points, light settings) to 42 s (144 k-points, spin-polarised, light settings) on 4 vCPUs, summing to 2.2 min.", "r²SCAN relaxation, 2 runs (11 atoms): 12 s (160 k-points, 6 steps) and 16 s (360 k-points, 5 steps) on 16 vCPUs (AMD EPYC).", "r²SCAN single point with band energies (11 atoms, 180 k-points, bands at 145 k-points): 19 s on 16 vCPUs (AMD EPYC).", "Together these used 22 vCPU-minutes."]}}